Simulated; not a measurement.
{"material": "amorphous SiO₂/largely crystalline HfO₂ with an oxide layer of 75% Sc and 25% In", "family": "dipole layers between amorphous silica and largely crystalline hafnia", "design": {"dopant": "Sc", "codopant": "In", "share": 25}, "added_cations_1e14_per_cm2": {"In": 1.81, "Sc": 5.44}, "method": "Learned potentials made this structure. NEP89 quenched the two films, and PET-MAD relaxed them, and then, with every mass set to 25 u, melted the middle of the stack at 5000 K, held it at 3200 K for 4.5 ps, cooled it to 1400 K in 9 ps and then to 100 K, and relaxed it. r²SCAN at 500 eV (PAW, Γ point, dipole correction) then relaxed it for up to 12 steps, towards 0.12 eV/Å. Atoms tagged 0 stayed where the potentials put them, and those tagged 2 moved as one body. The undoped stacks' and crystalline oxides' values were calculated beforehand in the DFT code, with the same PAW files. A threshold shift is the vacuum step of a blank, which is the same stack with a layer of HfO₂, less this stack's.", "check_against_measurements": "This method missed its check: for six elements, differences between mean shifts were 0.32 V off, where 0.25 was allowed and predicting no change gives 0.44. That supports a large change's direction, and not its size. The other quantities are unchecked. No measured shift was compared for In. Measured with Sc alone, in other stacks: −0.05 V for a whole film of its oxide, with fixed charge taken out (Adachi et al., ECS Transactions 11(4), 157, 2007).", "limits": "There is no silicon channel, gate metal or fixed charge, and the layer was put at the interface by hand. The potentials have no explicit long-range electrostatics. PET-MAD's energies favour large dipoles more than r²SCAN's do, so it probably exaggerates differences between layers. The slab's free faces can set its gap. The melt's height is fixed by an assumed volume for each oxide, which the added thickness mostly repeats.", "note": "This is one small glass. Its step scatters from glass to glass by 0.6 to 1.2 V, depending on the layer, so only the mean of many is a prediction. A state's shares are as the DFT code divides it among the atoms, and another division would give other shares.", "zero_of_the_shifts": "The blank only adds HfO₂ to HfO₂, which should shift nothing, yet its vacuum step lies 0.26 ± 0.05 V from that of the stack with no layer, for an unknown cause. So the zero of these shifts is unsure by about that much, and those from the blank were mostly more negative than the measured ones. This layer's mean shift is negative from the blank and positive from the stack with no layer, so the calculation doesn't show which way it moves a threshold.", "threshold_shift_of_all_cells_V": {"mean": -0.006, "standard_error": 0.071, "cells": 124, "mean_from_the_stack_with_no_layer": 0.261}, "r2SCAN": {"vacuum_step_hafnia_less_silica_eV": -1.389, "slab_gap_eV": 3.342, "highest_filled_state_shares": {"O": 0.95, "Si": 0.05, "Hf": 0.0, "Sc": 0.0, "In": 0.0}, "lowest_empty_state_shares": {"O": 0.51, "Si": 0.03, "Hf": 0.03, "Sc": 0.06, "In": 0.37}, "threshold_shift_V": -0.219, "largest_force_left_eV_per_angstrom": 0.133, "dopants": {"In": {"effective_coordination_number": 4.65, "oxygen_bond_angstrom": 2.134, "share_of_its_oxygens_on_Si": 0.2, "share_of_its_oxygens_on_Hf": 0.6}, "Sc": {"effective_coordination_number": 4.89, "oxygen_bond_angstrom": 2.068, "share_of_its_oxygens_on_Si": 0.33, "share_of_its_oxygens_on_Hf": 0.57}}, "Si_O_Si_bridges": 42, "oxygens_on_one_Si": 12, "O_O_bonds": 0}, "structure_from_the_learned_potentials": {"cell_angstrom": [10.5, 10.5, 29.0], "elements": "O O O Si O Si O Si O O O Si Si O Si O Si O O Si O O O Si Si O O O Si Si O Si O Si O Si O Si O Si O O Si O Si O O O O Si O O O O O O O O O O Si O Si O Si O O O O O Si O Hf Hf O Hf O O O O O O Hf O Hf Hf O Hf O Hf O O O O O Hf Hf Hf O O Hf O Hf O O O O Hf Hf O O O Hf O O O Hf O O Hf O O O Hf O O O O O O Hf O Hf O O O Hf O O Hf O O Hf O O Sc In O Sc Sc O O Sc O O O In O O O Sc O Sc O", "tags": "11101001101000111110100100000011100101010110010010110101001111001000111022211212212212111122111211121212112121212212112221222121211121221212122111111111111111111111", "positions_angstrom": [[2.636, 5.772, 10.118], [6.414, 1.357, 11.594], [3.877, 1.593, 12.243], [3.048, 6.274, 8.658], [6.093, 6.206, 10.406], [3.704, 4.766, 6.192], [3.866, 1.414, 7.703], [7.606, 8.534, 10.853], [2.432, 10.189, 10.432], [5.513, 8.206, 5.578], [8.501, 5.394, 12.136], [8.765, 9.824, 6.51], [5.03, 0.634, 8.52], [2.208, 0.648, 5.754], [4.948, 0.632, 11.544], [1.477, 9.64, 13.111], [5.677, 7.334, 9.21], [2.842, 7.927, 11.859], [8.493, 1.726, 10.039], [8.962, 6.721, 6.702], [5.074, 9.714, 12.264], [8.94, 5.704, 7.981], [10.147, 10.12, 5.666], [2.235, 4.86, 11.383], [7.987, 1.631, 8.497], [7.657, 6.452, 5.731], [0.04, 3.918, 9.138], [5.44, 9.821, 7.628], [5.764, 9.775, 6.021], [8.961, 4.293, 8.778], [7.086, 7.992, 12.314], [1.802, 9.125, 11.545], [0.606, 1.316, 9.638], [3.611, 1.467, 6.102], [2.461, 5.691, 5.589], [7.486, 8.115, 13.902], [8.666, 0.412, 7.7], [7.995, 1.0, 11.408], [1.766, 6.825, 7.836], [1.106, 10.242, 9.442], [6.324, 6.992, 7.775], [7.907, 4.501, 9.944], [9.923, 4.58, 12.405], [6.371, 1.542, 8.57], [6.106, 6.777, 6.17], [8.655, 1.288, 12.821], [8.414, 3.063, 7.848], [5.112, 5.533, 5.766], [4.642, 0.375, 9.998], [1.471, 6.856, 6.227], [6.325, 8.666, 9.86], [0.45, 9.072, 10.493], [4.819, 0.511, 5.426], [3.45, 4.858, 12.488], [8.879, 8.308, 7.106], [9.87, 4.34, 14.004], [3.632, 4.993, 7.813], [3.628, 3.132, 5.78], [0.81, 5.387, 12.034], [10.071, 3.185, 11.565], [2.158, 9.431, 14.599], [8.291, 9.938, 11.017], [1.202, 9.896, 6.172], [1.726, 8.403, 5.693], [7.713, 5.864, 10.771], [1.096, 9.805, 7.777], [4.09, 7.516, 8.856], [7.354, 10.024, 5.694], [4.485, 4.55, 15.952], [2.001, 3.347, 10.785], [0.542, 2.833, 10.272], [10.402, 6.494, 5.96], [4.06, 9.428, 23.14], [9.317, 9.423, 23.152], [5.207, 0.675, 23.574], [2.574, 0.736, 17.418], [0.832, 4.271, 19.842], [0.28, 2.423, 21.756], [4.025, 9.718, 17.325], [5.532, 5.927, 21.755], [5.203, 4.178, 23.569], [6.334, 7.73, 19.978], [4.056, 5.924, 23.14], [8.063, 2.423, 21.569], [4.821, 2.428, 19.528], [1.398, 0.675, 22.038], [3.876, 4.267, 19.061], [10.285, 3.484, 15.677], [3.91, 2.304, 17.246], [0.126, 2.465, 19.443], [0.283, 9.425, 21.757], [8.058, 5.927, 21.568], [3.74, 0.731, 19.332], [1.753, 3.575, 15.541], [2.071, 5.992, 17.646], [1.392, 7.674, 22.034], [7.554, 4.285, 18.392], [2.89, 4.11, 17.034], [7.831, 7.17, 16.532], [2.766, 0.68, 23.513], [0.26, 5.967, 18.808], [10.46, 7.669, 23.567], [2.826, 7.876, 17.236], [5.202, 7.675, 23.571], [8.739, 5.829, 19.05], [6.245, 0.622, 19.874], [8.021, 0.675, 23.531], [4.881, 5.984, 19.676], [4.057, 2.424, 23.142], [6.292, 2.585, 18.204], [2.806, 5.922, 21.551], [6.432, 0.811, 16.266], [1.394, 4.173, 22.035], [2.811, 9.436, 21.552], [8.788, 9.708, 18.741], [5.538, 9.428, 21.76], [7.828, 7.72, 18.41], [6.118, 7.326, 14.444], [2.763, 4.176, 23.508], [9.314, 2.421, 23.152], [0.278, 5.922, 21.752], [6.388, 9.148, 17.855], [8.017, 7.676, 23.525], [6.648, 4.176, 22.051], [10.46, 4.172, 23.57], [8.864, 2.62, 18.601], [2.81, 2.423, 21.551], [0.74, 0.647, 19.948], [2.764, 7.677, 23.503], [3.848, 7.683, 19.15], [4.977, 9.473, 19.301], [1.509, 8.18, 15.533], [9.312, 5.921, 23.151], [0.948, 7.541, 19.934], [8.017, 4.174, 23.525], [8.066, 9.433, 21.57], [0.165, 9.288, 19.331], [10.464, 0.672, 23.572], [10.014, 7.725, 17.858], [6.652, 0.676, 22.055], [6.188, 5.988, 18.163], [5.537, 2.425, 21.761], [6.647, 7.676, 22.052], [7.207, 9.602, 14.52], [10.124, 5.142, 16.856], [4.531, 8.041, 12.858], [4.502, 3.263, 13.099], [9.114, 1.896, 15.729], [7.698, 1.176, 14.514], [6.015, 6.028, 16.082], [6.032, 2.608, 14.258], [8.965, 7.584, 14.209], [5.7, 2.81, 16.213], [3.768, 9.048, 14.499], [2.107, 0.279, 15.537], [8.461, 7.251, 10.323], [7.53, 0.766, 18.087], [6.265, 4.241, 20.022], [4.52, 7.356, 16.451], [7.169, 4.284, 16.441], [5.523, 9.253, 15.885], [1.605, 9.508, 18.02], [9.812, 7.059, 15.881], [1.297, 2.38, 17.845]]}, "structure_after_r2SCAN": {"cell_angstrom": [10.5, 10.5, 29.0], "elements": "O O O Si O Si O Si O O O Si Si O Si O Si O O Si O O O Si Si O O O Si Si O Si O Si O Si O Si O Si O O Si O Si O O O O Si O O O O O O O O O O Si O Si O Si O O O O O Si O Hf Hf O Hf O O O O O O Hf O Hf Hf O Hf O Hf O O O O O Hf Hf Hf O O Hf O Hf O O O O Hf Hf O O O Hf O O O Hf O O Hf O O O Hf O O O O O O Hf O Hf O O O Hf O O Hf O O Hf O O Sc In O Sc Sc O O Sc O O O In O O O Sc O Sc O", "tags": "11101001101000111110100100000011100101010110010010110101001111001000111022211212212212111122111211121212112121212212112221222121211121221212122111111111111111111111", "positions_angstrom": [[2.498, 5.79, 10.09], [6.275, 0.895, 11.794], [3.744, 1.278, 12.363], [3.048, 6.274, 8.658], [6.068, 6.194, 10.357], [3.704, 4.766, 6.192], [3.866, 1.414, 7.703], [7.622, 8.501, 10.839], [2.29, 10.054, 10.425], [5.513, 8.206, 5.578], [8.336, 5.301, 12.173], [8.765, 9.824, 6.51], [5.03, 0.634, 8.52], [2.208, 0.648, 5.754], [4.748, 0.312, 11.546], [1.003, 9.825, 12.916], [5.686, 7.356, 9.2], [2.164, 7.782, 11.94], [8.344, 1.656, 10.093], [8.962, 6.721, 6.702], [4.632, 9.282, 11.979], [8.94, 5.704, 7.981], [10.147, 10.12, 5.666], [2.029, 4.957, 11.381], [7.987, 1.631, 8.497], [7.657, 6.452, 5.731], [0.04, 3.918, 9.138], [5.44, 9.821, 7.628], [5.764, 9.775, 6.021], [8.961, 4.293, 8.778], [6.93, 8.016, 12.206], [1.396, 9.113, 11.473], [0.59, 1.344, 9.605], [3.611, 1.467, 6.102], [2.461, 5.691, 5.589], [6.987, 8.207, 13.798], [8.666, 0.412, 7.7], [7.904, 0.883, 11.462], [1.766, 6.825, 7.836], [1.023, 10.256, 9.382], [6.324, 6.992, 7.775], [7.897, 4.481, 9.935], [9.722, 4.433, 12.459], [6.371, 1.542, 8.57], [6.106, 6.777, 6.17], [8.449, 1.349, 12.884], [8.414, 3.063, 7.848], [5.112, 5.533, 5.766], [4.525, 0.428, 9.97], [1.471, 6.856, 6.227], [6.416, 8.689, 9.761], [0.184, 9.147, 10.309], [4.819, 0.511, 5.426], [3.281, 4.987, 12.456], [8.879, 8.308, 7.106], [9.526, 4.072, 14.02], [3.632, 4.993, 7.813], [3.628, 3.132, 5.78], [0.59, 5.31, 12.096], [9.98, 3.098, 11.542], [1.643, 9.652, 14.413], [8.357, 9.868, 11.11], [1.202, 9.896, 6.172], [1.726, 8.403, 5.693], [7.656, 5.83, 10.779], [1.096, 9.805, 7.777], [4.09, 7.516, 8.856], [7.354, 10.024, 5.694], [3.916, 4.71, 15.646], [1.938, 3.376, 10.869], [0.501, 2.828, 10.284], [10.402, 6.494, 5.96], [3.337, 9.603, 22.953], [8.594, 9.598, 22.965], [4.484, 0.85, 23.387], [1.886, 0.959, 17.206], [0.207, 4.373, 19.626], [-0.443, 2.598, 21.568], [3.342, 9.907, 17.133], [4.809, 6.102, 21.568], [4.48, 4.353, 23.382], [5.677, 7.921, 19.789], [3.333, 6.1, 22.952], [7.34, 2.598, 21.382], [4.17, 2.606, 19.235], [0.675, 0.85, 21.85], [3.208, 4.541, 18.846], [9.66, 3.368, 15.848], [3.193, 2.582, 17.185], [-0.62, 2.599, 19.306], [-0.44, 9.6, 21.57], [7.335, 6.102, 21.381], [3.054, 0.916, 19.131], [1.122, 3.691, 15.661], [1.31, 6.225, 17.437], [0.67, 7.849, 21.846], [6.882, 4.519, 18.201], [2.391, 4.487, 16.838], [7.19, 7.263, 16.396], [2.043, 0.855, 23.326], [-0.415, 6.119, 18.734], [9.737, 7.844, 23.38], [2.158, 8.082, 17.059], [4.479, 7.85, 23.383], [8.061, 6.051, 18.927], [5.573, 0.835, 19.61], [7.298, 0.85, 23.343], [4.218, 6.204, 19.497], [3.334, 2.6, 22.955], [5.647, 2.78, 17.917], [2.082, 6.097, 21.363], [5.585, 0.953, 15.985], [0.671, 4.348, 21.848], [2.088, 9.611, 21.365], [8.121, 9.91, 18.49], [4.815, 9.603, 21.573], [7.155, 7.932, 18.235], [5.599, 7.367, 14.201], [2.04, 4.351, 23.321], [8.592, 2.596, 22.965], [-0.445, 6.097, 21.565], [5.726, 9.308, 17.623], [7.294, 7.851, 23.338], [5.925, 4.351, 21.864], [9.736, 4.347, 23.382], [8.138, 2.872, 18.523], [2.087, 2.598, 21.364], [0.052, 0.804, 19.798], [2.041, 7.852, 23.315], [3.196, 7.884, 18.96], [4.322, 9.703, 19.07], [1.028, 8.415, 15.336], [8.589, 6.096, 22.964], [0.271, 7.739, 19.757], [7.294, 4.349, 23.338], [7.344, 9.608, 21.382], [-0.508, 9.478, 19.108], [9.741, 0.847, 23.385], [9.358, 7.865, 17.695], [5.929, 0.851, 21.867], [5.505, 6.175, 17.974], [4.814, 2.6, 21.574], [5.924, 7.851, 21.865], [6.619, 9.685, 14.393], [9.378, 5.105, 16.842], [3.861, 7.86, 12.919], [4.115, 3.183, 12.744], [8.203, 1.876, 15.89], [7.064, 1.245, 14.279], [5.385, 6.205, 15.889], [5.656, 2.817, 14.013], [8.46, 7.712, 14.204], [5.102, 3.01, 15.937], [3.257, 9.289, 14.293], [1.544, 0.524, 15.304], [8.468, 7.188, 10.372], [6.973, 1.02, 17.681], [5.574, 4.398, 19.817], [3.814, 7.48, 16.217], [6.533, 4.485, 16.241], [4.859, 9.521, 15.701], [0.922, 9.728, 17.813], [9.138, 7.034, 15.84], [0.214, 2.222, 17.544]]}, "run_times": ["melt and quench of 2 cells with the learned potential PET-MAD, 64 runs (164 atoms): 2,433 to 5,319 s each on 4 vCPUs (AMD EPYC, Intel Xeon).", "r²SCAN relaxation, 126 runs (164 atoms): 102 to 1,076 s each on 16 vCPUs (AMD EPYC, Intel Xeon).", "HSE06 single point, 4 runs (164 atoms): 652 to 1,494 s each on 16 vCPUs (AMD EPYC, Intel Xeon)."]}